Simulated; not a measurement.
{"formula": "Hg2AsCl2", "space_group": "C2/m", "property": "relaxed structure and formation energy", "method": {"name": "r²SCAN+rVV10", "program": "dft"}, "notes": ["A learned potential took the relaxation's first steps, and DFT finished it. No distortion of lower symmetry was looked for, except any that an order of spins or orbitals brings, so the crystal may be unstable against one.", "The values with spin–orbit coupling rest on a further run, with no atom moved. All the others leave it out.", "The hull is built from a list of measured and predicted phases of these elements, in the same method. Most of those were relaxed by a learned potential and then loosely by DFT, which in a few left the potential's cell as it was.", "A label such as Hg1 counts that element's sites, in the structure's order.", "The gap in r²SCAN+rVV10 is typically 20 to 30% too narrow, by our tests."], "caution": "Some of these results are doubtful; see the notes after them.", "values": {"formation_energy_eV_per_atom": -0.596, "energy_above_hull_meV_per_atom": 0, "cohesive_energy_eV_per_atom": 2.03, "band_gap_eV": 1.57, "gap_is_direct": false, "least_direct_gap_eV": 2.1, "density_g_per_cm3": 7.18, "volume_Å3_per_atom": 25.31, "magnetic_order": "none", "formation_energy_with_spin_orbit_eV_per_atom": -0.597, "band_gap_with_spin_orbit_eV": 1.56, "least_direct_gap_with_spin_orbit_eV": 2.09, "dimensions_of_bonding": 3, "is_polar": false, "nearest_neighbours_Å": {"As–As": 2.4, "Hg–Cl": 2.42, "Hg–As": 2.49}, "neighbours": {"Hg1": "2 As at 2.50 Å (180° apart)", "Hg2": "5 Cl (1 at 2.42, 2 at 2.78 and 2 at 3.31 Å) and 1 As at 2.49 Å", "As": "1 As at 2.40 Å and 3 Hg (1 at 2.49 and 2 at 2.50 Å)", "Cl1": "4 Hg (2 at 2.78 and 2 at 3.31 Å, the nearest two 97° apart)", "Cl2": "1 Hg at 2.42 Å"}, "lowest_mixture_of_other_formulas": [{"formula": "HgCl", "space_group": "I4/mmm", "share_of_atoms": 0.8, "formation_energy_eV_per_atom": -0.738, "structure_is_from": "the Materials Project"}, {"formula": "As", "share_of_atoms": 0.2}], "energy_above_that_mixture_meV_per_atom": -5}, "structure": {"cell": {"a": 8.849, "b": 8.204, "c": 7.829, "beta": 117.08}, "sites": [["Hg", "4e", 0.25, 0.25, 0], ["Hg", "4i", 0.2073, 0, 0.4429], ["As", "4i", 0.1507, 0, 0.1004], ["Cl", "4h", 0, 0.2255, 0.5], ["Cl", "4i", 0.3916, 0, 0.7853]], "relaxed_in": "r²SCAN+rVV10", "before_relaxation": {"source": "a calculated one from the Alexandria database", "space_group": "C2/m", "cell": {"a": 9.206, "b": 8.417, "c": 7.865, "beta": 116.22}, "sites": [["Hg", "4e", 0.25, 0.25, 0], ["Hg", "4i", 0.1962, 0, 0.4442], ["As", "4i", 0.1471, 0, 0.0984], ["Cl", "4h", 0, 0.2229, 0.5], ["Cl", "4i", 0.3858, 0, 0.7836]]}}, "measured": ["Measured at an unlisted temperature: a = 13.914 Å, b = 8.210 Å, c = 8.896 Å and β = 97.61° (Zhurnal Neorganicheskoi Khimii 40, 1496, 1995; COD 1534824). The relaxed volume is 0.5% larger. The relaxed crystal is more symmetric than the measured one: its cell's shape differs by strains of up to 1.0%, and its atoms are displaced by up to 0.28 Å. The measured crystal has twice as many atoms in its primitive cell."], "notes_on_the_results": {"notes": ["Through its 2 As, Hg1 shares corners with 4 Hg (Hg–As–Hg 111 to 114°). Through its 1 As and 5 Cl, Hg2 shares edges with 4 Hg, and corners with 6 Hg (Hg–As/Cl–Hg 114 to 165°).", "The formation energy is relative to solid Hg, grey As and Cl₂ molecules.", "Another structure of this formula, one built by analogy with a form of Cd₂AsCl₂, in space group P2_1/c, lies 3 meV per atom below the crystal, which counts as a tie, and its volume is about 2% larger.", "No moments survive from a start with parallel spins.", "The band gap is indirect, from the zone-boundary point k = (1, 0, −0.5) to a point near k = (0.36, 0, −0.01). The least direct gap lies at a point near k = (0.47, 0, −0.04). Here k is in the reciprocal axes of the conventional cell."], "on_the_method": {"known_error": "On compounds with a large volume per atom in our tests, it missed measured formation enthalpies by 0.06 eV per atom and volumes by 1.7% on average. Its competing phases and elements may have used any of our builds. Put on one zero, their energies agreed within 0.13 meV per atom in nine of ten, but about one magnetic run in fifty ended in another state."}}, "run_times": {"relaxation_and_ground_state": ["The learned potential PET-MAD, first guess at the structure, which DFT may not use (10 atoms): 17 s on 4 vCPUs (AMD EPYC).", "r²SCAN+rVV10 single point, 3 runs (10 atoms): from 9 s (32 k-points) to 32 s (144 k-points) on 4 vCPUs (Intel Xeon), summing to 61 s.", "r²SCAN+rVV10 relaxation (10 atoms, 36 k-points, 8 steps): 11 s on 16 vCPUs (Intel Xeon).", "r²SCAN+rVV10 single point with band energies (10 atoms, 45 k-points, bands at 104 k-points): 13 s on 16 vCPUs (Intel Xeon).", "r²SCAN+rVV10 single point with band energies (10 atoms, 45 k-points, bands at 28 k-points): 16 s on 4 vCPUs (Intel Xeon).", "r²SCAN+rVV10+SOC single point with band energies (10 atoms, 32 k-points, bands at 12 k-points): 14 s on 16 vCPUs (Intel Xeon).", "Together these used 16 vCPU-minutes."]}}